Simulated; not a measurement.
{"material": "amorphous SiO₂/largely crystalline HfO₂ with an oxide layer of 50% In and 50% Sn", "family": "dipole layers between amorphous silica and largely crystalline hafnia", "design": {"dopant": "Sn", "codopant": "In", "share": 50}, "added_cations_1e14_per_cm2": {"In": 3.63, "Sn": 3.63}, "method": "Learned potentials made this structure. NEP89 quenched the two films, and PET-MAD relaxed them, and then, with every mass set to 25 u, melted the middle of the stack at 5000 K, held it at 3200 K for 4.5 ps, cooled it to 1400 K in 9 ps and then to 100 K, and relaxed it. r²SCAN at 500 eV (PAW, Γ point, dipole correction) then relaxed it for up to 12 steps, towards 0.12 eV/Å. Atoms tagged 0 stayed where the potentials put them, and those tagged 2 moved as one body. The undoped stacks' and crystalline oxides' values were calculated beforehand in the DFT code, with the same PAW files. A threshold shift is the vacuum step of a blank, which is the same stack with a layer of HfO₂, less this stack's.", "check_against_measurements": "This method missed its check: for six elements, differences between mean shifts were 0.32 V off, where 0.25 was allowed and predicting no change gives 0.44. That supports a large change's direction, and not its size. The other quantities are unchecked. No measured shift was compared for In. No measured shift was compared for Sn.", "limits": "There is no silicon channel, gate metal or fixed charge, and the layer was put at the interface by hand. The potentials have no explicit long-range electrostatics. PET-MAD's energies favour large dipoles more than r²SCAN's do, so it probably exaggerates differences between layers. The slab's free faces can set its gap. The melt's height is fixed by an assumed volume for each oxide, which the added thickness mostly repeats.", "note": "This is one small glass. Its step scatters from glass to glass by 0.6 to 1.2 V, depending on the layer, so only the mean of many is a prediction. A state's shares are as the DFT code divides it among the atoms, and another division would give other shares.", "zero_of_the_shifts": "The blank only adds HfO₂ to HfO₂, which should shift nothing, yet its vacuum step lies 0.26 ± 0.05 V from that of the stack with no layer, for an unknown cause. So the zero of these shifts is unsure by about that much, and those from the blank were mostly more negative than the measured ones. This layer's mean shift is negative from the blank and positive from the stack with no layer, so the calculation doesn't show which way it moves a threshold.", "threshold_shift_of_all_cells_V": {"mean": -0.106, "standard_error": 0.069, "cells": 125, "mean_from_the_stack_with_no_layer": 0.149}, "r2SCAN": {"vacuum_step_hafnia_less_silica_eV": -0.844, "slab_gap_eV": 1.371, "highest_filled_state_shares": {"O": 0.56, "Si": 0.01, "Hf": 0.02, "Sn": 0.38, "In": 0.03}, "lowest_empty_state_shares": {"O": 0.54, "Si": 0.04, "Hf": 0.02, "Sn": 0.06, "In": 0.34}, "threshold_shift_V": 0.076, "largest_force_left_eV_per_angstrom": 0.023, "dopants": {"In": {"effective_coordination_number": 4.43, "oxygen_bond_angstrom": 2.118, "share_of_its_oxygens_on_Si": 0.25, "share_of_its_oxygens_on_Hf": 0.62}, "Sn": {"effective_coordination_number": 4.9, "oxygen_bond_angstrom": 2.097, "share_of_its_oxygens_on_Si": 0.33, "share_of_its_oxygens_on_Hf": 0.5}}, "Si_O_Si_bridges": 42, "oxygens_on_one_Si": 12, "O_O_bonds": 1}, "structure_from_the_learned_potentials": {"cell_angstrom": [10.5, 10.5, 29.0], "elements": "O Si Si O O Si Si O O Si O O O O O O Si Si O O O O O Si O O O O O Si O O Si Si Si O O O O O Si O Si O O Si O Si O O O O O O Si Si Si O Si O Si O O O O O Si Si Si O O O O O Hf O O O O O Hf O Hf O Hf O O O O Hf O O O O O Hf O Hf Hf O Hf O O Hf Hf O O O O Hf O O Hf O O Hf Hf O Hf Hf O Hf Hf O O O Hf O O O O Hf O Hf O O Hf Hf O O O O O O O Sn O O In O Sn O O In O O O In O Sn O O In Sn O O", "tags": "1000100101101101111100110000111110100111001011001001100111001011001001112222122121212212112222211222212112121122122112121111112121122112221111111111111111111111111111", "positions_angstrom": [[1.018, 1.475, 10.569], [0.858, 0.258, 6.515], [0.683, 7.931, 6.167], [0.767, 7.976, 7.797], [3.906, 6.537, 10.199], [5.648, 7.048, 6.422], [1.409, 3.101, 6.58], [4.506, 5.691, 12.574], [6.904, 7.275, 5.369], [4.785, 0.849, 10.053], [2.063, 9.887, 11.778], [8.52, 2.298, 8.043], [6.153, 1.608, 9.677], [7.576, 0.383, 12.11], [2.857, 6.079, 7.887], [4.55, 0.451, 11.68], [0.375, 5.699, 11.37], [8.025, 1.932, 12.185], [9.398, 6.414, 11.46], [2.214, 8.374, 9.558], [10.346, 3.455, 6.322], [1.143, 9.414, 5.633], [1.327, 3.202, 13.755], [0.659, 0.02, 11.232], [4.306, 6.373, 5.766], [8.108, 4.556, 6.821], [7.948, 8.412, 7.454], [8.141, 2.042, 5.569], [10.044, 10.142, 12.362], [7.47, 2.505, 9.311], [6.482, 6.664, 11.288], [1.16, 6.008, 9.972], [4.843, 6.886, 11.459], [8.178, 8.204, 5.833], [8.501, 9.544, 12.265], [1.36, 10.481, 8.038], [1.685, 6.778, 5.639], [3.468, 1.573, 9.511], [4.856, 9.892, 9.261], [1.495, 5.975, 12.548], [8.206, 0.493, 6.123], [6.148, 6.028, 7.57], [8.53, 3.94, 15.481], [6.993, 0.261, 7.218], [10.446, 4.142, 11.7], [3.569, 9.744, 12.315], [1.627, 2.932, 8.167], [8.802, 3.104, 6.646], [10.439, 9.645, 10.039], [5.395, 8.51, 7.151], [6.852, 3.969, 9.072], [9.437, 2.097, 12.971], [6.245, 9.371, 9.499], [9.749, 0.4, 6.637], [2.838, 5.842, 6.293], [2.108, 2.474, 9.744], [8.041, 6.952, 10.695], [8.203, 8.553, 10.999], [6.639, 9.308, 7.886], [1.596, 1.596, 5.947], [10.308, 3.436, 13.147], [2.412, 4.269, 6.007], [6.212, 8.109, 16.286], [8.311, 2.474, 10.687], [9.667, 7.594, 5.644], [8.064, 9.692, 5.128], [2.503, 6.764, 9.349], [0.899, 9.18, 8.888], [7.376, 5.182, 8.138], [8.116, 6.225, 9.224], [7.039, 4.77, 15.184], [2.529, 3.632, 10.816], [4.641, 6.599, 22.06], [4.31, 8.348, 23.871], [3.162, 10.099, 23.445], [7.119, 4.849, 23.825], [8.462, 4.584, 19.548], [9.564, 8.352, 23.868], [7.162, 10.102, 21.866], [3.751, 1.807, 15.82], [0.498, 1.349, 22.339], [3.522, 6.495, 17.792], [5.755, 4.848, 22.347], [0.665, 10.208, 18.086], [3.165, 3.098, 23.443], [1.867, 4.854, 23.821], [3.192, 1.272, 19.288], [7.168, 6.593, 21.864], [3.062, 4.937, 14.945], [7.176, 10.183, 19.72], [4.638, 3.099, 22.052], [4.636, 10.102, 22.061], [9.889, 6.602, 22.056], [1.866, 1.349, 23.811], [9.563, 4.854, 23.872], [1.888, 10.117, 19.731], [4.232, 3.126, 13.313], [8.418, 6.599, 23.448], [5.753, 1.351, 22.35], [9.561, 1.345, 23.867], [8.416, 3.1, 23.454], [3.579, 10.011, 17.15], [1.913, 3.103, 21.859], [1.887, 3.037, 19.68], [4.539, 4.781, 18.535], [7.168, 3.1, 21.867], [9.031, 10.22, 16.598], [9.889, 3.103, 22.063], [0.854, 1.353, 20.283], [9.807, 1.388, 17.453], [9.882, 10.099, 22.05], [7.122, 8.349, 23.817], [10.163, 5.033, 18.334], [1.913, 10.096, 21.858], [1.917, 6.599, 21.859], [7.168, 2.988, 19.712], [7.28, 6.384, 19.799], [4.307, 1.354, 23.871], [7.484, 6.49, 16.599], [3.165, 6.598, 23.446], [3.125, 3.383, 17.823], [4.503, 1.356, 17.772], [2.129, 6.787, 19.721], [5.937, 4.817, 20.196], [0.738, 4.928, 20.096], [0.289, 3.021, 18.352], [0.503, 4.853, 22.344], [0.772, 6.838, 18.109], [1.869, 8.351, 23.816], [8.776, 9.246, 19.149], [3.266, 8.501, 19.53], [8.416, 10.098, 23.447], [7.119, 1.353, 23.826], [9.921, 8.548, 17.736], [6.257, 8.244, 20.008], [4.309, 4.845, 23.866], [0.502, 8.353, 22.34], [5.751, 8.35, 22.347], [8.829, 4.916, 16.739], [6.134, 6.139, 18.083], [3.211, 4.9, 19.946], [5.844, 10.334, 18.211], [1.392, 8.447, 15.862], [8.056, 8.852, 13.652], [5.743, 3.054, 18.193], [2.257, 10.264, 15.718], [8.76, 2.47, 16.062], [8.339, 1.507, 18.931], [2.066, 6.477, 16.145], [6.319, 0.524, 15.297], [2.195, 3.265, 15.874], [8.676, 6.801, 18.374], [9.426, 4.329, 14.195], [5.853, 4.424, 13.505], [0.815, 8.357, 20.225], [1.111, 1.449, 16.062], [0.969, 4.738, 16.6], [4.804, 8.419, 18.021], [3.505, 10.207, 13.918], [2.75, 4.399, 12.737], [8.83, 7.826, 16.081], [6.838, 2.677, 13.011], [5.014, 1.334, 14.004], [7.534, 9.493, 15.453], [6.075, 1.376, 20.31], [4.346, 8.329, 12.09]]}, "structure_after_r2SCAN": {"cell_angstrom": [10.5, 10.5, 29.0], "elements": "O Si Si O O Si Si O O Si O O O O O O Si Si O O O O O Si O O O O O Si O O Si Si Si O O O O O Si O Si O O Si O Si O O O O O O Si Si Si O Si O Si O O O O O Si Si Si O O O O O Hf O O O O O Hf O Hf O Hf O O O O Hf O O O O O Hf O Hf Hf O Hf O O Hf Hf O O O O Hf O O Hf O O Hf Hf O Hf Hf O Hf Hf O O O Hf O O O O Hf O Hf O O Hf Hf O O O O O O O Sn O O In O Sn O O In O O O In O Sn O O In Sn O O", "tags": "1000100101101101111100110000111110100111001011001001100111001011001001112222122121212212112222211222212112121122122112121111112121122112221111111111111111111111111111", "positions_angstrom": [[1.155, 1.434, 10.594], [0.858, 0.258, 6.515], [0.683, 7.931, 6.167], [0.767, 7.976, 7.797], [3.937, 6.475, 10.106], [5.648, 7.048, 6.422], [1.409, 3.101, 6.58], [4.587, 5.726, 12.467], [6.904, 7.275, 5.369], [4.83, 0.885, 9.895], [2.2, 9.846, 11.766], [8.52, 2.298, 8.043], [6.223, 1.605, 9.598], [7.749, 0.365, 11.824], [2.857, 6.079, 7.887], [4.625, 0.473, 11.455], [0.415, 5.655, 11.303], [8.161, 1.894, 12.076], [9.43, 6.347, 11.427], [2.236, 8.376, 9.534], [10.346, 3.455, 6.322], [1.143, 9.414, 5.633], [1.439, 3.143, 13.55], [0.783, -0.024, 11.275], [4.306, 6.373, 5.766], [8.108, 4.556, 6.821], [7.948, 8.412, 7.454], [8.141, 2.042, 5.569], [10.142, 10.004, 12.359], [7.505, 2.53, 9.3], [6.563, 6.573, 11.139], [1.158, 6.026, 9.903], [4.93, 6.855, 11.313], [8.178, 8.204, 5.833], [8.577, 9.497, 12.114], [1.36, 10.481, 8.038], [1.685, 6.778, 5.639], [3.529, 1.615, 9.335], [4.921, 9.937, 9.078], [1.535, 5.933, 12.459], [8.206, 0.493, 6.123], [6.148, 6.028, 7.57], [8.553, 3.93, 15.239], [6.993, 0.261, 7.218], [10.523, 4.084, 11.533], [3.777, 9.729, 12.16], [1.627, 2.932, 8.167], [8.802, 3.104, 6.646], [10.492, 9.682, 10.05], [5.395, 8.51, 7.151], [6.852, 3.969, 9.072], [9.601, 1.992, 12.813], [6.255, 9.36, 9.493], [9.749, 0.4, 6.637], [2.838, 5.842, 6.293], [2.165, 2.466, 9.71], [8.123, 6.899, 10.615], [8.294, 8.498, 10.836], [6.639, 9.308, 7.886], [1.596, 1.596, 5.947], [10.424, 3.365, 12.981], [2.412, 4.269, 6.007], [6.191, 8.124, 15.971], [8.389, 2.569, 10.628], [9.667, 7.594, 5.644], [8.064, 9.692, 5.128], [2.518, 6.766, 9.333], [0.899, 9.18, 8.888], [7.376, 5.182, 8.138], [8.218, 6.191, 9.139], [7.108, 4.8, 14.866], [2.604, 3.661, 10.708], [4.731, 6.613, 21.736], [4.401, 8.362, 23.547], [3.253, 10.113, 23.121], [7.21, 4.863, 23.501], [8.455, 4.624, 19.276], [9.654, 8.366, 23.544], [7.253, 10.116, 21.541], [3.887, 2.064, 15.571], [0.589, 1.363, 22.014], [3.519, 6.493, 17.447], [5.846, 4.862, 22.022], [0.646, 10.212, 17.806], [3.256, 3.112, 23.118], [1.958, 4.868, 23.497], [3.216, 1.292, 18.961], [7.259, 6.607, 21.539], [3.083, 4.906, 14.713], [7.191, 10.18, 19.373], [4.729, 3.113, 21.728], [4.727, 10.116, 21.736], [9.98, 6.616, 21.731], [1.956, 1.363, 23.487], [9.654, 4.868, 23.547], [1.936, 10.134, 19.366], [4.376, 3.112, 12.962], [8.509, 6.613, 23.124], [5.844, 1.365, 22.026], [9.652, 1.359, 23.542], [8.507, 3.114, 23.129], [3.452, 10.102, 16.746], [2.003, 3.117, 21.535], [1.896, 3.048, 19.37], [4.557, 4.799, 18.234], [7.259, 3.114, 21.543], [9.145, 10.24, 16.195], [9.979, 3.117, 21.739], [0.905, 1.347, 19.975], [9.857, 1.391, 17.158], [9.973, 10.113, 21.726], [7.212, 8.363, 23.493], [10.147, 5.027, 18.098], [2.003, 10.11, 21.534], [2.008, 6.612, 21.534], [7.178, 2.989, 19.366], [7.274, 6.432, 19.46], [4.398, 1.368, 23.547], [7.481, 6.49, 16.29], [3.256, 6.612, 23.122], [3.082, 3.445, 17.598], [4.498, 1.323, 17.409], [2.172, 6.802, 19.401], [5.958, 4.849, 19.886], [0.797, 4.939, 19.834], [0.215, 3.062, 18.2], [0.594, 4.867, 22.02], [0.744, 6.788, 17.934], [1.96, 8.365, 23.491], [8.754, 9.282, 18.7], [3.303, 8.518, 19.141], [8.507, 10.112, 23.123], [7.21, 1.367, 23.502], [9.996, 8.508, 17.336], [6.323, 8.268, 19.794], [4.4, 4.859, 23.542], [0.593, 8.367, 22.016], [5.842, 8.364, 22.022], [8.832, 4.929, 16.475], [6.127, 6.152, 17.756], [3.274, 4.967, 19.672], [5.814, 10.289, 17.894], [1.195, 8.272, 15.84], [7.926, 8.852, 13.423], [5.732, 3.069, 17.89], [1.96, 10.165, 15.23], [8.685, 2.471, 15.832], [8.333, 1.521, 18.642], [2.013, 6.425, 15.86], [6.381, 0.613, 15.202], [2.194, 3.283, 15.689], [8.662, 6.827, 18.038], [9.517, 4.271, 13.981], [5.985, 4.377, 13.192], [0.888, 8.389, 19.938], [1.028, 1.726, 16.03], [0.932, 4.734, 16.341], [4.656, 8.489, 17.478], [3.969, 10.05, 13.716], [2.851, 4.4, 12.635], [8.786, 7.842, 15.751], [6.998, 2.613, 12.932], [5.023, 1.348, 13.903], [7.527, 9.535, 15.246], [6.099, 1.389, 19.994], [4.524, 8.336, 11.797]]}, "run_times": ["melt and quench of 2 cells with the learned potential PET-MAD, 64 runs (166 atoms): 2,500 to 6,075 s each on 4 vCPUs (AMD EPYC, Intel Xeon).", "r²SCAN relaxation, 127 runs (166 atoms): 131 to 1,155 s each on 16 vCPUs (AMD EPYC, Intel Xeon).", "HSE06 single point, 4 runs (166 atoms): 437 to 1,219 s each on 16 vCPUs (AMD EPYC, Intel Xeon)."]}